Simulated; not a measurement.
{"formula": "CaAgSn2", "space_group": "Cmcm", "property": "electric field gradients and quadrupole couplings", "method": {"name": "r²SCAN", "program": "dft", "known_error": "In our tests on 74 crystals, 83 quadrupole couplings of various elements lay typically 10% from the measured ones, and within 25% four times in five, though small ones can be far off."}, "notes": ["The gradients are for atoms at rest. Vzz is the tensor's principal value of largest size. A coupling is the size of eQVzz/h, for the isotope's tabulated quadrupole moment Q (Stone, IAEA, INDC(NDS)-0833, 2021). A site's number counts its element's sites in the structure's order.", "Spin–orbit coupling is left out, which can move the gradients at and beside Sn. In our tests it moved some heavy elements' by next to nothing, and Bi's in Bi₂Se₃ by over half.", "The remaining notes are on the crystal's structure and ground state.", "r²SCAN puts grey tin, the reference for Sn, about 0.1 eV per atom too far below white tin, the metal (against the real difference in Mehl et al., arXiv:2010.07168). So a metal's formation energy can be about 0.1 eV too high for each Sn atom, as our fit to measured intermetallics also finds, with a wide scatter. That changes its energy above the hull only where elemental Sn is a competing phase."], "caution": "Some of these results are doubtful; see the notes after them.", "values": {"sites": {"Ca": {"Vzz_1e21_V_per_m2": -1.01, "asymmetry": 0.82, "Vzz_axis": "along c", "isotope": "43Ca", "quadrupole_coupling_size_MHz": 0.995, "highest_NQR_line_MHz": 0.198}, "Ag": {"Vzz_1e21_V_per_m2": -3.57, "asymmetry": 0.28}, "Sn1": {"Vzz_1e21_V_per_m2": 7.87, "asymmetry": 0.16}, "Sn2": {"Vzz_1e21_V_per_m2": -13.2, "asymmetry": 0.23}}}, "structure": {"cell": {"a": 4.595, "b": 20.763, "c": 4.442}, "sites": [["Ca", "4c", 0, 0.1022, 0.25], ["Ag", "4c", 0, 0.3326, 0.25], ["Sn", "4c", 0, 0.4599, 0.25], ["Sn", "4c", 0, 0.7523, 0.25]], "relaxed_in": "r²SCAN", "starting_structure": "a calculated one from the Open Quantum Materials Database"}, "ground_state": {"method": "r²SCAN", "program": "dft", "energy_above_hull_meV_per_atom": 65, "magnetic_order": "none"}, "notes_on_the_results": {"notes": ["At Ag, Sn1 and Sn2, a coarser mesh of k-points may change the gradient by up to a quarter, or by 0.04 × 10²¹ V/m² where it is small.", "Where the asymmetry is near 1, Vzz's sign and axis say little."]}, "run_times": {"this_property": ["r²SCAN single point with electric field gradients, 2 runs (8 atoms): 8 s (896 k-points) and 41 s (2,016 k-points) on 16 vCPUs."]}}